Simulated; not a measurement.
{"material": "amorphous SiO₂/largely crystalline HfO₂ with an oxide layer of 75% Gd and 25% Be", "family": "dipole layers between amorphous silica and largely crystalline hafnia", "design": {"dopant": "Be", "codopant": "Gd", "share": 75}, "added_cations_1e14_per_cm2": {"Be": 1.81, "Gd": 5.44}, "method": "Learned potentials made this structure. NEP89 quenched the two films, and PET-MAD relaxed them, and then, with every mass set to 25 u, melted the middle of the stack at 5000 K, held it at 3200 K for 4.5 ps, cooled it to 1400 K in 9 ps and then to 100 K, and relaxed it. r²SCAN in VASP at 420 eV (PAW, Γ point, dipole correction) then relaxed it for up to 12 steps, towards 0.12 eV/Å. Atoms tagged 0 stayed where the potentials put them, and those tagged 2 moved as one body. A threshold shift is the vacuum step of a blank, which is the same stack with a layer of HfO₂, less this stack's. The learned potential is poor for open 4f shells, so it melted Y in place of Gd, and only the DFT relaxation tells the two apart. There Gd is trivalent, with its 4f electrons held in the core, so their levels are left out of the gap. Our DFT code has no PAW file of Eu, Gd or Yb with 4f in the core, so VASP calculated these cells. The undoped ones are our DFT code's.", "check_against_measurements": "This method missed its check: for six elements, differences between mean shifts were 0.32 V off, where 0.25 was allowed and predicting no change gives 0.44. That supports a large change's direction, and not its size. The other quantities are unchecked. No measured shift was compared for Be. Measured with Gd alone, in other stacks: about −0.35 V from a cap of unknown dose, though +0.11 V without the gate's silicon overlayer (Caraveo-Frescas et al., Applied Physics Letters, 2012).", "limits": "There is no silicon channel, gate metal or fixed charge, and the layer was put at the interface by hand. The potentials have no explicit long-range electrostatics. PET-MAD's energies favour large dipoles more than r²SCAN's do, so it probably exaggerates differences between layers. The slab's free faces can set its gap. The melt's height is fixed by an assumed volume for each oxide, which the added thickness mostly repeats.", "note": "This is one small glass. Its step scatters from glass to glass by 0.6 to 1.2 V, depending on the layer, so only the mean of many is a prediction. A state's shares are of its weight inside VASP's PAW spheres, and another division would give other shares.", "zero_of_the_shifts": "The blank only adds HfO₂ to HfO₂, which should shift nothing, yet its vacuum step lies 0.26 ± 0.05 V from that of the stack with no layer, for an unknown cause. So the zero of these shifts is unsure by about that much, and those from the blank were mostly more negative than the measured ones.", "threshold_shift_of_all_cells_V": {"mean": -0.339, "standard_error": 0.062, "cells": 125, "mean_from_the_stack_with_no_layer": -0.072}, "r2SCAN": {"vacuum_step_hafnia_less_silica_eV": -1.048, "slab_gap_eV": 3.851, "highest_filled_state_shares": {"Si": 0.0, "O": 0.88, "Hf": 0.04, "Gd": 0.08, "Be": 0.0}, "lowest_empty_state_shares": {"Si": 0.0, "O": 0.14, "Hf": 0.86, "Gd": 0.0, "Be": 0.0}, "threshold_shift_V": -0.864, "largest_force_left_eV_per_angstrom": 0.109, "dopants": {"Be": {"effective_coordination_number": 3.35, "oxygen_bond_angstrom": 1.597, "share_of_its_oxygens_on_Si": 0.57, "share_of_its_oxygens_on_Hf": 0.57}, "Gd": {"effective_coordination_number": 5.64, "oxygen_bond_angstrom": 2.323, "share_of_its_oxygens_on_Si": 0.42, "share_of_its_oxygens_on_Hf": 0.74}}, "Si_O_Si_bridges": 42, "oxygens_on_one_Si": 12, "O_O_bonds": 0}, "structure_from_the_learned_potentials": {"cell_angstrom": [10.5, 10.5, 29.0], "elements": "Si Si O O O O Si Si O Si Si Si O O Si O O O O O Si Si Si O Si Si O O Si Si O Si O O O O O Si Si O O O O O O O O O O O Si O Si O O O Si O O O Si O O O O O O O O Si Si O O O O O O O O Hf Hf O Hf Hf O O Hf O O Hf Hf O O O Hf O O O O O O O Hf O O Hf Hf Hf Hf O O Hf Hf O O O Hf Hf O O O O O O Hf O O Hf Hf O O O O Hf O O Hf O O O Hf O Hf O Gd Be O O Gd Be Gd O Gd Gd O O Gd O O O O O O", "tags": "0101000101110111110101010110000011101111000110111011010110100001100110101222221122222221122112121212111111122221122122211121221212122111112211111111111111111111111", "positions_angstrom": [[0.085, 1.847, 6.387], [1.036, 8.102, 9.359], [5.733, 1.923, 9.049], [2.32, 9.517, 14.412], [9.48, 2.924, 5.756], [9.494, 8.159, 6.327], [8.336, 3.964, 6.383], [10.39, 8.788, 11.746], [6.788, 7.422, 6.097], [3.263, 4.178, 11.082], [6.811, 1.934, 10.284], [0.236, 4.87, 14.166], [6.843, 3.628, 5.808], [1.525, 5.987, 14.041], [4.239, 6.871, 11.16], [3.639, 3.846, 12.63], [4.114, 5.398, 10.487], [10.475, 9.879, 12.912], [8.656, 5.58, 6.278], [7.871, 7.303, 13.312], [0.212, 9.227, 6.678], [0.494, 3.462, 11.418], [4.4, 2.756, 8.654], [9.987, 3.528, 10.127], [8.275, 7.118, 6.759], [8.841, 7.369, 9.818], [1.202, 9.03, 10.728], [4.267, 8.167, 5.316], [3.259, 9.254, 6.066], [3.869, 7.798, 8.434], [1.657, 8.867, 5.955], [5.261, 3.991, 6.069], [8.186, 2.107, 13.401], [7.816, 6.589, 10.794], [0.254, 7.41, 12.537], [4.216, 2.88, 5.444], [2.909, 7.169, 11.974], [5.895, 10.134, 12.3], [4.068, 2.926, 13.901], [9.457, 5.768, 14.741], [1.594, 2.156, 5.838], [10.28, 0.24, 6.191], [2.362, 7.375, 8.862], [4.603, 7.868, 9.889], [4.294, 9.891, 12.438], [8.092, 7.309, 8.379], [8.269, 1.694, 9.592], [3.589, 2.995, 10.028], [6.84, 3.238, 11.316], [3.715, 9.208, 7.636], [7.116, 3.171, 12.938], [9.14, 8.742, 10.7], [5.203, 6.975, 5.995], [5.722, 2.924, 13.862], [8.313, 3.641, 7.963], [6.724, 8.915, 11.655], [6.98, 7.374, 11.958], [0.012, 2.103, 7.988], [10.404, 6.926, 9.562], [4.516, 6.73, 7.434], [3.172, 1.799, 6.115], [5.078, 5.465, 5.369], [3.427, 1.845, 7.726], [10.339, 4.183, 12.765], [1.69, 4.553, 11.072], [3.462, 0.288, 5.558], [4.916, 3.97, 7.681], [6.289, 10.377, 13.878], [6.29, 0.814, 11.298], [9.313, 2.744, 8.857], [7.903, 6.028, 14.287], [0.502, 9.185, 8.296], [8.712, 7.755, 18.06], [4.32, 4.23, 21.872], [1.844, 2.475, 23.629], [4.653, 5.98, 23.683], [9.903, 2.472, 23.684], [1.844, 5.977, 23.63], [1.119, 2.03, 11.728], [7.107, 7.734, 19.453], [3.21, 9.477, 22.156], [7.093, 9.478, 23.628], [5.798, 7.726, 23.258], [0.546, 4.222, 23.259], [4.32, 0.728, 21.872], [1.792, 7.727, 21.671], [0.545, 7.723, 23.258], [5.902, 7.296, 17.782], [5.781, 9.272, 19.535], [0.549, 0.723, 23.259], [8.461, 9.476, 22.156], [8.288, 9.464, 20.021], [8.333, 5.945, 19.986], [9.573, 0.724, 21.871], [1.577, 4.339, 19.551], [7.043, 7.723, 21.671], [9.81, 1.191, 16.533], [1.844, 9.475, 23.629], [7.707, 0.367, 17.794], [7.094, 5.978, 23.631], [6.864, 6.254, 15.5], [0.591, 9.177, 18.879], [4.397, 6.013, 18.414], [5.77, 6.036, 19.916], [8.107, 4.63, 17.777], [1.827, 7.778, 19.561], [6.984, 4.441, 19.504], [3.209, 5.979, 22.157], [5.795, 0.726, 23.259], [4.652, 9.476, 23.683], [7.09, 2.475, 23.628], [4.306, 10.09, 14.683], [9.452, 9.836, 17.816], [9.903, 5.974, 23.681], [1.793, 4.226, 21.673], [4.306, 5.986, 16.274], [8.46, 2.473, 22.157], [8.46, 5.974, 22.156], [4.65, 2.479, 23.684], [2.88, 9.509, 20.084], [4.884, 8.58, 15.799], [3.164, 7.658, 18.124], [9.57, 4.222, 21.872], [2.722, 4.497, 17.855], [3.21, 2.478, 22.156], [7.042, 0.725, 21.672], [7.835, 2.525, 19.725], [5.795, 4.227, 23.26], [9.037, 2.473, 17.807], [7.04, 4.228, 21.673], [0.496, 6.188, 19.534], [1.793, 0.728, 21.671], [9.571, 7.725, 21.869], [9.688, 5.985, 18.03], [10.481, 3.892, 18.41], [5.422, 4.114, 18.128], [6.803, 0.539, 19.574], [0.905, 3.974, 15.317], [4.321, 7.728, 21.87], [9.903, 9.474, 23.683], [1.512, 0.576, 19.521], [2.998, 5.893, 20.041], [2.341, 5.276, 16.01], [5.113, 1.232, 18.909], [3.792, 2.306, 17.624], [1.651, 6.693, 12.601], [5.518, 6.733, 12.159], [7.574, 2.582, 16.294], [8.145, 0.81, 15.109], [5.518, 7.197, 16.197], [4.329, 9.6, 17.909], [4.577, 0.75, 16.247], [0.517, 8.349, 14.733], [2.099, 0.254, 12.466], [10.15, 1.094, 19.016], [2.519, 0.576, 17.879], [6.184, 4.183, 16.003], [7.42, 4.675, 13.536], [0.8, 6.437, 16.732], [2.474, 2.504, 19.842], [3.416, 1.479, 13.78], [9.5, 9.265, 15.878], [3.808, 3.594, 15.384]]}, "structure_after_r2SCAN": {"cell_angstrom": [10.5, 10.5, 29.0], "elements": "Si Si O O O O Si Si O Si Si Si O O Si O O O O O Si Si Si O Si Si O O Si Si O Si O O O O O Si Si O O O O O O O O O O O Si O Si O O O Si O O O Si O O O O O O O O Si Si O O O O O O O O Hf Hf O Hf Hf O O Hf O O Hf Hf O O O Hf O O O O O O O Hf O O Hf Hf Hf Hf O O Hf Hf O O O Hf Hf O O O O O O Hf O O Hf Hf O O O O Hf O O Hf O O O Hf O Hf O Gd Be O O Gd Be Gd O Gd Gd O O Gd O O O O O O", "tags": "0101000101110111110101010110000011101111000110111011010110100001100110101222221122222221122112121212111111122221122122211121221212122111112211111111111111111111111", "positions_angstrom": [[0.085, 1.847, 6.387], [1.016, 8.066, 9.334], [5.733, 1.923, 9.049], [2.362, 9.379, 14.258], [9.48, 2.924, 5.756], [9.494, 8.159, 6.327], [8.336, 3.964, 6.383], [10.361, 8.66, 11.753], [6.788, 7.422, 6.097], [3.256, 4.143, 11.058], [6.846, 1.852, 10.22], [0.209, 4.702, 14.094], [6.843, 3.628, 5.808], [1.523, 5.767, 13.916], [4.233, 6.815, 11.13], [3.686, 3.77, 12.573], [4.096, 5.354, 10.428], [10.399, 9.748, 12.924], [8.656, 5.58, 6.278], [7.889, 7.159, 13.211], [0.212, 9.227, 6.678], [0.48, 3.416, 11.38], [4.4, 2.756, 8.654], [9.984, 3.542, 10.098], [8.275, 7.118, 6.759], [8.856, 7.251, 9.794], [1.164, 8.952, 10.728], [4.267, 8.167, 5.316], [3.259, 9.254, 6.066], [3.869, 7.798, 8.434], [1.657, 8.867, 5.955], [5.261, 3.991, 6.069], [8.278, 1.938, 13.148], [7.852, 6.402, 10.733], [0.26, 7.259, 12.471], [4.216, 2.88, 5.444], [2.897, 7.07, 11.946], [5.921, 9.959, 12.105], [4.137, 2.742, 13.747], [9.456, 5.621, 14.699], [1.594, 2.156, 5.838], [10.28, 0.24, 6.191], [2.362, 7.375, 8.862], [4.606, 7.832, 9.88], [4.323, 9.69, 12.232], [8.092, 7.309, 8.379], [8.303, 1.634, 9.529], [3.541, 2.965, 9.997], [6.851, 3.159, 11.221], [3.715, 9.208, 7.636], [7.183, 3.022, 12.816], [9.134, 8.608, 10.692], [5.203, 6.975, 5.995], [5.79, 2.735, 13.716], [8.313, 3.641, 7.963], [6.748, 8.739, 11.456], [6.992, 7.218, 11.859], [0.012, 2.103, 7.988], [10.419, 6.85, 9.489], [4.516, 6.73, 7.434], [3.172, 1.799, 6.115], [5.078, 5.465, 5.369], [3.427, 1.845, 7.726], [10.244, 4.093, 12.687], [1.68, 4.549, 11.127], [3.462, 0.288, 5.558], [4.916, 3.97, 7.681], [6.335, 10.158, 13.678], [6.349, 0.676, 11.172], [9.313, 2.744, 8.857], [7.917, 5.887, 14.19], [0.502, 9.185, 8.296], [8.694, 7.407, 17.837], [4.297, 3.895, 21.584], [1.821, 2.14, 23.341], [4.63, 5.645, 23.395], [9.88, 2.137, 23.396], [1.821, 5.642, 23.342], [1.119, 1.987, 11.651], [7.084, 7.412, 19.197], [3.187, 9.142, 21.868], [7.07, 9.143, 23.34], [5.775, 7.391, 22.97], [0.523, 3.887, 22.971], [4.297, 0.393, 21.584], [1.769, 7.392, 21.383], [0.522, 7.388, 22.97], [5.847, 7.05, 17.576], [5.821, 8.989, 19.305], [0.526, 0.388, 22.971], [8.438, 9.14, 21.868], [8.304, 9.139, 19.735], [8.336, 5.601, 19.717], [9.55, 0.389, 21.583], [1.552, 4.016, 19.293], [7.02, 7.388, 21.383], [9.94, 0.859, 16.316], [1.821, 9.14, 23.341], [7.762, 0.14, 17.561], [7.071, 5.643, 23.343], [6.854, 6.07, 15.371], [0.607, 8.838, 18.583], [4.399, 5.695, 18.196], [5.788, 5.713, 19.664], [8.069, 4.33, 17.506], [1.808, 7.434, 19.285], [6.991, 4.105, 19.25], [3.186, 5.644, 21.869], [5.772, 0.391, 22.971], [4.629, 9.141, 23.395], [7.067, 2.14, 23.34], [4.364, 9.844, 14.47], [9.419, 9.485, 17.641], [9.88, 5.638, 23.393], [1.77, 3.891, 21.385], [4.308, 5.716, 16.06], [8.436, 2.138, 21.869], [8.437, 5.639, 21.868], [4.627, 2.144, 23.396], [2.865, 9.16, 19.81], [4.883, 8.292, 15.529], [3.155, 7.313, 17.878], [9.547, 3.887, 21.584], [2.712, 4.217, 17.638], [3.187, 2.143, 21.868], [7.019, 0.39, 21.384], [7.871, 2.216, 19.503], [5.772, 3.892, 22.972], [9.079, 2.102, 17.538], [7.017, 3.892, 21.385], [0.489, 5.85, 19.284], [1.77, 0.393, 21.383], [9.548, 7.39, 21.581], [9.671, 5.651, 17.798], [10.455, 3.58, 18.168], [5.421, 3.81, 17.919], [6.816, 0.254, 19.312], [0.88, 3.737, 15.18], [4.298, 7.393, 21.582], [9.88, 9.138, 23.395], [1.514, 0.227, 19.25], [2.99, 5.567, 19.784], [2.387, 5.007, 15.82], [5.142, 0.961, 18.686], [3.767, 2.006, 17.383], [1.634, 6.469, 12.459], [5.521, 6.623, 12.115], [7.72, 2.261, 15.994], [8.354, 0.478, 14.774], [5.499, 6.925, 15.976], [4.345, 9.273, 17.673], [4.634, 0.466, 16.032], [0.628, 8.091, 14.701], [2.09, 0.127, 12.335], [10.153, 0.736, 18.792], [2.514, 0.222, 17.614], [6.305, 3.9, 15.84], [7.478, 4.505, 13.46], [0.836, 6.183, 16.562], [2.435, 2.171, 19.558], [3.533, 1.289, 13.544], [9.463, 8.932, 15.713], [3.813, 3.327, 15.239]]}, "run_times": ["melt and quench of 2 cells with the learned potential PET-MAD, 64 runs (163 atoms): 2,070 to 7,181 s each on 4 vCPUs (AMD EPYC, Intel Xeon).", "r²SCAN relaxation in VASP, 127 runs (163 atoms): 736 to 7,932 s each on 16 vCPUs (AMD EPYC, Intel Xeon).", "HSE06 single point in VASP, 4 runs (163 atoms): 1,262 to 3,246 s each on 16 vCPUs (AMD EPYC)."]}